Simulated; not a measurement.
{"series": "Crystals of Ga with 2 ligands bound by 1 H, 2 ligands bound by 1 N", "what_changes": "the ligands, or the crystal's form", "about": "These values are gathered from the members' own records, and the series may have further members that aren't given here. A pair of members is compared in the methods that have both. The methods disagree on it if two put it in opposite orders, each by more than any stated margin, and it's otherwise too close to tell if one is within that margin. Signs are counted likewise. A percentage is null where the mean size is within the margin. Agreement between methods doesn't show that they're right.", "quantities": [{"quantity": "the static energy of sublimation, in kJ/mol", "methods_and_checks": ["Plane-wave PAW DFT in VASP 6.6.1, at 520 eV, without spin–orbit coupling. rev-vdW-DF2 relaxed the crystal, with its cell and in its starting symmetry unless a mode at Γ proved clearly unstable, and the free molecule. r²SCAN-D4, r²SCAN+rVV10 and, in all but the dearest crystals, PBE0-D4 are single points on those structures. The compound is taken to stay this crystal and to evaporate whole: melting, other crystal forms, the loss of a ligand and decomposition weren't calculated, so a value doesn't show that it can be sublimed. In a check against measurements, rev-vdW-DF2 met our marks for enthalpies and temperatures, but missed our mark for changes between like compounds. They're mostly halides, carbonyls, cyclopentadienyls and β-diketonates, with no amide or alkoxide. Some vibrations, single points and gases' shapes were redone after its first scores. On 69 measured crystals the enthalpy's mean error was 13% in rev-vdW-DF2, 13% in r²SCAN-D4, 19% in r²SCAN+rVV10 and 11% in PBE0-D4, with biases of +8%, +3%, +17% and +3%. Part of that is the measurements', as two of one compound differ by 13% on average, in the 39 that have several. In rev-vdW-DF2 the change between 92 like pairs was off by 14 kJ/mol (81% of its mean size), with the right sign in 40 of the 53 changes of 10 kJ/mol or more. On 29, the kelvins at which a measured pressure is reached were off by 8%, 12%, 8% and 12%, in that order of methods, and the pressures by a mean 1.0, 1.6, 1.0 and 1.7 powers of ten. For the 16 metal-organics, hypothetical packings included, log10 of the calculated pressure over the measured one averaged +1.2, +1.9, +0.1 and +2.4, and 9 M(acac)3's entropies of sublimation were 12 to 20% too high, which r²SCAN+rVV10's high enthalpies offset. Hypothetical packings were off by 24% in 25 enthalpies and 15% in 6 temperatures, in rev-vdW-DF2. The worst temperature, ZrBr4's, was off by -44%."], "members": [{"member": "Ga(C7H13N)(N3)H2 (C7H13N is C1CN2CCC1CC2; N3 is [N-]=[N+]=[N-]) in P2_1/c, COD 4320871", "rev-vdW-DF2": 112.0, "r²SCAN-D4": 105.9, "r²SCAN+rVV10": 116.1, "PBE0-D4": 106.0}, {"member": "Ga(hmds)(C7H13N)H2 (hmds is C[Si](C)(C)[N-][Si](C)(C)C; C7H13N is C1CN2CCC1CC2) in P2_1/c, COD 4320869", "rev-vdW-DF2": 128.2, "r²SCAN-D4": 116.7, "r²SCAN+rVV10": 129.5, "PBE0-D4": 115.2}], "agreement": {"margin": 2.0, "all methods": {"on_each_member's_sign": {"agree": 2, "disagree": 0}, "on_each_pair's_order": {"agree": 1, "disagree": 0}}, "r²SCAN-D4 against rev-vdW-DF2": {"on_each_member's_sign": {"agree": 2, "disagree": 0}, "on_each_pair's_order": {"agree": 1, "disagree": 0}, "mean_difference": -8.8, "mean_absolute_difference_as_percent_of_the_mean_size": 7.3, "mean_absolute_difference_in_changes_between_members_as_percent_of_their_mean_size": 33.3}, "r²SCAN+rVV10 against rev-vdW-DF2": {"on_each_member's_sign": {"agree": 2, "disagree": 0}, "on_each_pair's_order": {"agree": 1, "disagree": 0}, "mean_difference": 2.7, "mean_absolute_difference_as_percent_of_the_mean_size": 2.2, "mean_absolute_difference_in_changes_between_members_as_percent_of_their_mean_size": 17.3}, "PBE0-D4 against rev-vdW-DF2": {"on_each_member's_sign": {"agree": 2, "disagree": 0}, "on_each_pair's_order": {"agree": 1, "disagree": 0}, "mean_difference": -9.5, "mean_absolute_difference_as_percent_of_the_mean_size": 7.9, "mean_absolute_difference_in_changes_between_members_as_percent_of_their_mean_size": 43.2}}}]}